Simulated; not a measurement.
{"formula": "K3Ir2H9", "space_group": "P6_3/mmc", "property": "spin–orbit splittings at the band edges", "method": {"name": "r²SCAN with spin–orbit coupling", "program": "dft", "known_error": "In our tests on 11 semiconductors with no atom heavier than tellurium, r²SCAN's split-off energies were typically 5% under the measured ones (in Carrier and Wei, arXiv:cond-mat/0403409), while its gaps are usually too narrow, and its spin splittings have had only one test against measurement (Sakano et al., arXiv:1205.3005)."}, "notes": ["The bands, and so the gap, were made self-consistent with spin–orbit coupling, with no atom moved.", "The crystal has an inversion, which with time reversal keeps every level twofold, so no band's spins are split.", "The remaining notes are on the crystal's structure and ground state.", "The gap in r²SCAN is typically 20 to 30% too narrow, by our tests.", "With spin–orbit coupling a gap in r²SCAN is usually too narrow, so it needn't be nearer the real one than the gap without."], "values": {"r²SCAN_gap_without_the_coupling_eV": 2.57, "r²SCAN_gap_with_the_coupling_eV": 2.45, "valence_top_at": "M", "conduction_bottom_at": "M", "valence_spin_splitting_meV": 0, "valence_spin_splitting_coefficient_α_eV_Å": 0, "conduction_spin_splitting_meV": 0, "conduction_spin_splitting_coefficient_α_eV_Å": 0}, "structure": {"cell": {"a": 5.681, "c": 14.492}, "sites": [["K", "2b", 0, 0, 0.25], ["K", "4f", "1/3", "2/3", 0.084], ["Ir", "4f", "1/3", "2/3", 0.6632], ["H", "6h", 0.5281, 0.0562, 0.25], ["H", "12k", 0.2094, 0.4188, 0.5908]], "relaxed_in": "r²SCAN", "starting_structure": "a calculated one from the Alexandria database"}, "ground_state": {"method": "r²SCAN", "program": "dft", "energy_above_hull_meV_per_atom": 0, "magnetic_order": "none"}, "notes_on_the_results": {"notes": ["Without the coupling, neither edge is a threefold level that lies clear of the other bands, so no split-off energy is given."]}, "run_times": {"this_property": ["r²SCAN+SOC single point with band energies (28 atoms, 32 k-points, with a search for the band edges over many further k-points): 12 s on 16 vCPUs (Intel Xeon)."]}}